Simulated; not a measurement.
{"formula": "ScPdGa", "space_group": "Pnma", "property": "relaxed structure and formation energy", "method": {"name": "r²SCAN", "program": "dft", "known_error": "On alloys and other crystals with few anions or none in our tests, it missed measured formation enthalpies by 0.05 eV per atom and volumes by 1.5% on average."}, "notes": ["The hull is built from a list of measured and predicted phases of these elements, in the same method. Most of those were relaxed by a learned potential and then loosely by DFT, which in a few left the potential's cell as it was.", "In our tests the cohesive energies of 22 transition metals missed by 0.4 eV per atom on average, and a compound carries its elements' errors in proportion.", "The states at the Fermi level are averaged over about 0.1 eV."], "caution": "Some of these results are doubtful; see the notes after them.", "values": {"formation_energy_eV_per_atom": -0.892, "energy_above_hull_meV_per_atom": 0, "cohesive_energy_eV_per_atom": 4.55, "band_gap_eV": 0.0, "states_at_fermi_level_per_eV_per_atom": 0.45, "unenhanced_sommerfeld_coefficient_mJ_per_K2_per_mol_of_atoms": 1.07, "density_g_per_cm3": 7.1, "volume_Å3_per_atom": 17.24, "magnetic_order": "none", "dimensions_of_bonding": 3, "is_polar": false, "nearest_neighbours_Å": {"Pd–Ga": 2.53, "Sc–Pd": 2.82}, "neighbours": {"Sc": "6 Pd at 2.82 to 3.17 Å, 6 Ga at 2.96 to 3.03 Å and 2 Sc at 3.18 Å", "Pd": "4 Ga (1 at 2.53, 2 at 2.54 and 1 at 2.71 Å) and 6 Sc at 2.82 to 3.17 Å", "Ga": "4 Pd (1 at 2.53, 2 at 2.54 and 1 at 2.71 Å) and 6 Sc at 2.96 to 3.03 Å"}, "shortest_distances_of_other_pairs_Å": {"Ga–Ga": 3.56, "Pd–Pd": 3.86}, "lowest_mixture_of_other_formulas": [{"formula": "Sc3PdGa5", "space_group": "P-62m", "share_of_atoms": 0.429, "formation_energy_eV_per_atom": -0.79, "structure_is_by_analogy": true}, {"formula": "ScPd2Ga", "space_group": "Fm-3m", "share_of_atoms": 0.381, "formation_energy_eV_per_atom": -0.882, "structure_is_from": "the Materials Project"}, {"formula": "ScPd", "space_group": "Pm-3m", "share_of_atoms": 0.191, "formation_energy_eV_per_atom": -0.908, "structure_is_from": "the Materials Project"}], "energy_above_that_mixture_meV_per_atom": -45}, "structure": {"cell": {"a": 6.281, "b": 4.373, "c": 7.534}, "sites": [["Sc", "4c", -0.0087, 0.25, 0.2171], ["Pd", "4c", 0.2299, 0.25, 0.5877], ["Ga", "4c", 0.299, 0.25, 0.9189]], "relaxed_in": "r²SCAN", "before_relaxation": {"source": "a calculated one from the Materials Project", "space_group": "Pnma", "cell": {"a": 6.518, "b": 4.254, "c": 7.535}, "sites": [["Sc", "4c", 0.0095, 0.25, 0.2017], ["Pd", "4c", 0.175, 0.25, 0.5673], ["Ga", "4c", 0.2808, 0.25, 0.8933]]}}, "notes_on_the_results": {"notes": ["DFT reaches this structure both by itself and after a learned potential has taken the relaxation's first steps. No distortion of lower symmetry was looked for, except any that an order of spins or orbitals brings, so the crystal may be unstable against one.", "The formation energy is relative to hcp Sc (ferromagnetic in r²SCAN, unlike the real metal; the moments lower it by about 40 meV per atom), fcc Pd (ferromagnetic in r²SCAN, unlike the real metal; the moments lower it by about 10 meV per atom) and α-Ga.", "Learned potentials relaxed some other structures of this formula and put them higher, and DFT didn't calculate them, so one may still be lower. The nearest is in space group C2/m, and is estimated to lie about 55 meV per atom higher.", "The relaxed crystal is itself among the listed phases, one from the Materials Project, and the Materials Project or the COD lists a sample in its space group.", "No lower state came from starting with parallel or opposed spins."]}, "run_times": {"relaxation_and_ground_state": ["r²SCAN single point, 11 runs: from 13 s (12 atoms, 160 k-points, light settings) to 2.0 min (24 atoms, 80 k-points, spin-polarised, light settings) on 4 vCPUs, summing to 11 min.", "r²SCAN single point, 2 runs (spin-polarised, light settings): 18 s (12 atoms, 160 k-points) and 41 s (24 atoms, 105 k-points) on 16 vCPUs (AMD EPYC).", "r²SCAN relaxation, 2 runs (12 atoms, 200 k-points): 29 s (6 steps) and 2.1 min (14 steps) on 16 vCPUs.", "r²SCAN relaxation (12 atoms, 72 k-points, 3 steps): 37 s on 4 vCPUs (Intel Xeon).", "r²SCAN single point with band energies (12 atoms, 210 k-points, bands at 204 k-points): 16 s on 16 vCPUs (AMD EPYC).", "Together these used 1.8 vCPU-hours."]}}